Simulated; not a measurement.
{"formula": "AuGaI4", "space_group": "I-4", "property": "spin–orbit splittings at the band edges", "method": {"name": "r²SCAN with spin–orbit coupling", "program": "dft", "known_error": "In our tests on 11 semiconductors with no atom heavier than tellurium, r²SCAN's split-off energies were typically 5% under the measured ones (in Carrier and Wei, arXiv:cond-mat/0403409), while its gaps are usually too narrow, and its spin splittings have had only one test against measurement (Sakano et al., arXiv:1205.3005)."}, "notes": ["The bands, and so the gap, were made self-consistent with spin–orbit coupling, with no atom moved.", "The remaining notes are on the crystal's structure and ground state.", "In our tests on compounds of Rh, Ir, Pd, Pt or Au with oxygen or a halogen, the gap in r²SCAN+rVV10 was typically 30 to 50% narrower than HSE06's, which may itself be too wide.", "With spin–orbit coupling a gap in r²SCAN+rVV10 is usually too narrow, so it needn't be nearer the real one than the gap without."], "structure": {"cell": {"a": 6.182, "c": 11.661}, "sites": [["Au", "2a", 0, 0, 0], ["Ga", "2c", 0, 0.5, 0.25], ["I", "8g", 0.2257, 0.238, 0.3727]], "relaxed_in": "r²SCAN+rVV10", "starting_structure": "a calculated one, made by putting other elements into a structure from the Materials Project or the Crystallography Open Database and relaxing it with the learned potential PET-OMat"}, "values": {"r²SCAN_gap_without_the_coupling_eV": 2.24, "r²SCAN_gap_with_the_coupling_eV": 1.98, "valence_top_at": "Γ", "conduction_bottom_at": "Γ", "valence_split_off_energy_eV": 0.53, "valence_spin_splitting_meV": 0, "valence_spin_splitting_coefficient_α_eV_Å": 0.13, "conduction_spin_splitting_meV": 0, "conduction_spin_splitting_coefficient_α_eV_Å": 0.11}, "ground_state": {"method": "r²SCAN+rVV10", "program": "dft", "energy_above_hull_meV_per_atom": 28, "magnetic_order": "none"}, "notes_on_the_results": {"notes": ["Without the coupling, the valence edge at Γ has three levels within 24 meV. With it, the second pair of levels there lies 13 meV lower than the first, and the third 533 meV lower. That fits one threefold level which the crystal field has split, with a split-off energy of 526 meV, though the levels' orbitals weren't examined.", "Without the coupling, the conduction edge isn't a threefold level that lies clear of the other bands, so it gets no split-off energy.", "Spins at the valence edge: the band's two branches lie within 1 meV of each other. Near Γ they part by 2αk, with a linear coefficient α of 0.13 eV Å across [0 0 1] and next to nothing along it. The spins turn the opposite way to k as k goes round the point, in Dresselhaus's pattern. Their component along any one axis makes up at most 50% of their squared length, with each direction of k weighted by its splitting squared. Rashba's pattern makes up 0% of the spins' squared length, with the same weights.", "Spins at the conduction edge: the band's two branches lie within 1 meV of each other. Near Γ they part by 2αk, with a linear coefficient α of 0.11 eV Å across [0 0 1] and next to nothing along it. The spins turn the opposite way to k as k goes round the point, in Dresselhaus's pattern. Their component along any one axis makes up at most 50% of their squared length, with each direction of k weighted by its splitting squared. Rashba's pattern makes up 0% of the spins' squared length, with the same weights."]}, "run_times": {"this_property": ["r²SCAN single point, 2 runs (6 atoms): 8 s (200 k-points) and 10 s (4×4×4 k-mesh) on 4 vCPUs.", "r²SCAN single point with band energies, 2 runs (6 atoms, 4×4×4 k-mesh): 5 s (bands at 3 k-points) and 10 s (bands at 62 k-points) on 4 vCPUs (AMD EPYC).", "r²SCAN+SOC single point with band energies (6 atoms, 4×4×4 k-mesh, with a search for the band edges over many further k-points): 34 s on 16 vCPUs (Intel Xeon).", "Together these used 11 vCPU-minutes."]}}